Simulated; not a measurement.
{"formula": "MoGe2", "space_group": "Pnma", "property": "dilute substitutional solute", "of": {"solute": "Sb"}, "method": {"name": "r²SCAN supercell, relaxed in a fixed cell and corrected for its strain", "program": "dft", "known_error": "In pure non-magnetic metals, plain r²SCAN missed 22 measured heats of solution by 0.13 eV on average and up to 0.5, 32 changes of volume by 0.6 Å³ and up to 3.8, with transition metals' the worst, and 18 bindings with a vacancy by 0.07 eV and up to 0.2, and all three heats at saturation were 0.3 to 0.7 eV too high; no compound was checked."}, "notes": ["One atom of Sb took the place of one of Ge or Mo in a supercell of 48 atoms that repeats every 9.4 Å, and the atoms were relaxed in the fixed cell. Each of three unlike sites was calculated.", "An element's sites are numbered in the order in which the structure lists them."], "caution": "Some of these results are doubtful; see the notes after them.", "values": {"replaces": "Ge", "site": ["Ge", "4c", 0.0632, 0.25, 0.8685], "heat_of_solution_from_its_element_eV": 0.37, "chemical_potential_of_the_replaced_atom_for_that_heat_from_its_element_eV": -0.14, "heat_of_solution_at_saturation_eV": 0.37, "change_of_volume_Å3_per_solute_atom": 6.8}, "structure": {"cell": {"a": 6.349, "b": 3.462, "c": 8.575}, "sites": [["Mo", "4c", 0.2498, 0.25, 0.1711], ["Ge", "4c", 0.0632, 0.25, 0.8685], ["Ge", "4c", 0.1352, 0.25, 0.4597]], "relaxed_in": "r²SCAN", "starting_structure": "a measured one from the Crystallography Open Database"}, "ground_state": {"method": "r²SCAN", "program": "dft", "energy_above_hull_meV_per_atom": 0, "magnetic_order": "none"}, "notes_on_the_results": {"notes": ["Its heat of solution on Ge1 is 0.37 eV, counted from rhombohedral Sb (space group R-3m). That is for the growth of the host that favours the solute most, with a chemical potential, counted from the element at 0 K, of −0.14 eV for Ge, in equilibrium with solid Mo₃Ge from the Materials Project. The heat would be 1.06 eV on Ge2 and 4.62 eV on Mo, in the growth that favours each. So those differences needn't be site preferences. The Sb prefers the site of Ge1 to that of Mo by 4.52 eV where the host is grown poorest in Ge, and the site of Ge1 to that of Mo by 4.12 eV where it is poorest in Mo. None of the compounds of Sb that were calculated would form first in that growth, so the heat at saturation is the same. The higher the heat at saturation, the less dissolves.", "With the Sb on Ge1, relaxing moves the nearest atoms: 5 Mo by 0.03 Å outwards on average; 5 Ge by 0.06 Å outwards on average. The Sb stays on the site, and as nearest neighbours has 5 Mo at 2.70 to 2.84 Å and 5 Ge at 2.77 to 3.12 Å. By the cell's stress and the host's bulk modulus, each atom of Sb would swell the crystal by 6.8 Å³, or 44% of a mean atom's volume. For the fixed cell's strain, 0.02 eV has been taken off its energy there. This state has no moments, and no run started with one on the solute.", "On Ge2 the Sb would change the volume by +8.2 Å³, and has 4 Mo at 2.63 to 2.72 Å and 5 Ge at 2.64 to 3.13 Å.", "With the Sb on Mo, a check fails. It seems to shift the Fermi level of so small a supercell, which can make its energy far too high. That bears only on a much dearer site's figure.", "No site between the atoms was calculated. Each cell was relaxed again after the Sb had been pushed 0.3 Å off its place, so that no symmetry could hold it. That gained no more than 0.02 eV. A lower form may still have been missed. Zero-point motion and the entropy of vibrations are left out."]}, "run_times": {"this_property": ["Choice of a supercell: 4 s on 16 vCPUs (Intel Xeon).", "r²SCAN single point (12 atoms, 864 k-points): 14 s on 16 vCPUs (AMD EPYC).", "r²SCAN single point, 8 runs: from 12 s (12 atoms, 864 k-points) to 2.3 min (48 atoms, 6×6×6 k-mesh) on 16 vCPUs (AMD EPYC), summing to 9.1 min.", "r²SCAN relaxation in a fixed cell, 9 runs (48 atoms, 3×3×3 k-mesh): from 32 s (4 steps) to 80 s (7 steps) on 16 vCPUs (AMD EPYC), summing to 7.7 min.", "Together these used 4.6 vCPU-hours.", "Its runs, timed or not, include those on the perfect crystal, but not any shared ones behind its elements' energies and its competing phases."]}}